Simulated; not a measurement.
{"formula": "Na3Ce2ThS6", "space_group": "C2/m", "property": "Bader charges", "method": {"name": "r²SCAN, with Bader's analysis of the density", "program": "our DFT code", "known_error": "In our tests on over 100 crystals, our DFT code's and VASP's mean charges of an element differed by 0.01 e in the median, and by about 0.3 e at most, in perchlorates, where our DFT code's match a calculation with all the electrons."}, "notes": ["A Bader charge is not an oxidation state: in a salt it's usually smaller, and in an alloy it also counts how the atoms share the space.", "Our own script averages the atoms' charges, and gives any maximum of the density on a bond between two like atoms of a non-metal or metalloid to those atoms.", "Electrons between the atoms, as in an electride, count as an atom's unless the density has a maximum there.", "The values leave out spin–orbit coupling.", "The remaining notes are on the crystal's structure and ground state.", "r²SCAN leaves the 4f electron of trivalent Ce at the Fermi level, which can make an insulator a metal. A partly filled 4f shell has several states in r²SCAN, and a calculation can end in one that is up to 0.1 eV per atom above the lowest.", "r²SCAN can give a metal moments that are too large, or that the real one lacks, and can choose the wrong order."], "caution": "The crystal's structure or ground state is in some doubt; see the notes after the results.", "structure": {"cell": {"a": 7.159, "b": 12.403, "c": 7.073, "beta": 109.74}, "sites": [["Na", "2a", 0, 0, 0], ["Na", "4g", 0, 0.3322, 0], ["Ce", "4h", 0, 0.1667, 0.5], ["Th", "2d", 0, 0.5, 0.5], ["S", "4i", 0.2539, 0, 0.7373], ["S", "8j", 0.2424, 0.3375, 0.739]], "relaxed_in": "r²SCAN", "starting_structure": "a calculated one from the Alexandria database"}, "values": {"mean_charges_e": {"Na": 0.87, "Ce": 1.78, "Th": 2.28, "S": -1.41}, "mean_basin_volumes_Å3": {"Na": 9.6, "Ce": 21.1, "Th": 21.4, "S": 33.9}}, "ground_state": {"method": "r²SCAN", "program": "our DFT code", "energy_above_hull_meV_per_atom": 32, "magnetic_order": "antiferromagnetic", "kind_of_order_is_decided_in_this_method": false}, "notes_on_the_results": {"notes": ["The remaining notes are on the crystal's structure and ground state.", "The magnetic order is undecided, since the lowest states are too close to rank with confidence.", "The ground state's Fermi level lies about 0.3 eV above a gap of about 0.4 eV, with 2 electrons between them for every 24 atoms."]}, "run_times": {"this_property": ["Our DFT code, r²SCAN single point with Bader charges (24 atoms, 144 k-points, spin-polarised): 59 s on 16 vCPUs (AMD EPYC)."]}}